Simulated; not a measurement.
{"formula": "WPd2Au", "space_group": "P4/mmm", "property": "optical response and colour of a metal", "method": {"name": "r²SCAN", "program": "dft", "known_error": "In our tests on 21 metals, its reflectance near 633 nm missed the measured one by 4 percentage points in the median, but by 19 to 28 in copper, TiN and AuAl₂, and in an earlier test by 38 in VN."}, "notes": ["The spectrum is that of independent particles, without local fields or spin–orbit coupling. The free electrons' damping isn't calculated, but taken as 0.1 eV. The transitions between bands are smeared by 0.1 eV, and their lifetimes, which would smooth peaks and dips, are left out.", "A reflectance is a flat surface's at normal incidence, and the colour is that of its mirror reflection in daylight. They and ε are means over polarisations. The film is free-standing and has that mean ε, and the sunlight is AM1.5G. The sphere is far smaller than the wavelength, and a value for a range is a mean over photon energy. The dip is the lowest clear local minimum from 390 to 750 nm, and its place is only rough.", "r²SCAN puts the filled d bands of Au too high, so any transitions from them begin too low, in a true metal by some tenths of an eV.", "The lowest plasmon is taken as the first energy at which ε₁ rises through zero with an ε₂ under 2, or under 5 if that zero is sharp."], "values": {"unscreened_plasma_energy_of_free_electrons_eV": 6.39, "least_unscreened_plasma_energy_over_polarisations_eV": 5.18, "polarisation_of_plasmon_and_onset": "across c", "lowest_plasmon_eV": null, "interband_onset_eV": null, "reflectance_percent": {"450 nm": 56, "550 nm": 52, "633 nm": 61, "650 nm": 63}, "permittivity_at_633_nm": {"ε1": -7.0, "ε2": 20}, "dip_in_reflectance": {"wavelength_nm": 520, "reflectance_percent": 51}, "interband_ε2": {"0.5 eV": 65, "0.75 eV": 46, "1 eV": 35, "1.25 eV": 28, "1.5 eV": 26, "2 eV": 19, "3 eV": 21, "5 eV": 8.2}, "plasmonic_quality_−ε1/ε2_at_633_nm": 0.35, "colour_CIELAB": {"L*": 78, "a*": 7, "b*": -1, "C*": 7}, "sunlight_absorbed_by_an_opaque_piece_percent": 35, "daylight_through_a_10_nm_film_percent": 24, "width_of_hyperbolic_range_eV": 0.0, "absorption_of_a_small_sphere_in_water_um2_per_um3": {"400 to 700 nm": 12, "700 to 1350 nm": 4.3}, "mean_interband_ε2_from_800_to_2500_nm": 37}, "structure": {"cell": {"a": 2.781, "c": 8.088}, "sites": [["W", "1a", 0, 0, 0], ["Pd", "2h", 0.5, 0.5, 0.2352], ["Au", "1b", 0, 0, 0.5]], "relaxed_in": "r²SCAN", "starting_structure": "a calculated one from the Alexandria database"}, "ground_state": {"method": "r²SCAN", "program": "dft", "energy_above_hull_meV_per_atom": 26, "magnetic_order": "none"}, "notes_on_the_results": {"notes": ["The free electrons' plasma energy is 6.39 eV (6.9 across c and 5.2 along c). The plasmon is given for light polarised across c, where the crystal conducts best. That polarisation's ε₁ first rises through zero at 2.37 eV, but with an ε₂ of 20 that is too damped to count as a plasmon. That polarisation has no plasmon up to 24 eV.", "Up to 8 eV, the mean ε₂ of the transitions between bands has a local peak of 22 at 2.8 eV. For light polarised across c, the ε₂ of the transitions between bands is already over 1 at 0.3 eV, the lowest energy that is looked at, so no onset is given.", "The absorption of a small sphere of it in water has no strong, clear peak between 0.5 and 5 eV, but rises to 64 μm² per μm³ by 5 eV. The sphere's plasmon needs ε₁ near −3.5 and a small ε₂.", "From 3.18 eV to 3.68 eV, ε₁ is negative for one polarisation and positive for another, and that is the widest of several such stretches. But to count as hyperbolic it has to be larger in size than ε₂ in both, and no such range is 0.05 eV wide. Within that stretch it comes nearest at 3.48 eV, where ε is −8.9 + 15i across c and 1.2 + 17i along c."]}, "run_times": {"this_property": ["r²SCAN single point with independent-particle optics (4 atoms, 968 k-points, 484-point k-mesh for the optics, 71 bands, k·p interpolation between the k-points): 39 s on 4 vCPUs (AMD EPYC)."]}}